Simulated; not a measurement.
{"material": "amorphous Hf₆₂Ta₂₈Bi₁₀ oxide", "family": "optical oxide films and glasses", "design": {"base": "Hf", "second": "Ta", "second_percent": 28, "third": "Bi", "third_percent": 10, "fourth": null, "fourth_percent": 0}, "nominal_atomic_percent": {"Bi": 3.24, "Hf": 20.06, "O": 67.64, "Ta": 9.06}, "method": "One cell of this glass, which learned potentials quenched from the melt and DFT then relaxed. One cell's values scatter about the glass's. Springs kept the hot anions from pairing. So fast a quench leaves more disorder than a real glass has, and the composition may really crystallise or unmix. VASP then calculated the cells in r²SCAN+rVV10 at one k-point, without spin. A cell counts as relaxed if no force is over 0.15 eV/Å. A learned potential proposes how the ions follow a strain or a field, and directions in which it slides are pinned. That can leave one cell's modulus a fifth too high. The moduli are Voigt's averages, an upper bound. Neighbours are counted within 1.32 times the cation's usual distance to its three nearest anions, and their means are over the cations. The mean bond length averages each kind of bond's median. The formation energy is from the elements' crystals and molecules, whose runs had their own cutoff and k-meshes, with no correction. The electrons' responses are plain r²SCAN's. The spectrum is of independent electrons on a finer mesh, with the empty bands raised by HSE06's shift. Tauc's line is fitted where α is 30,000 to 200,000 per cm, and no gap is given where it ends well below the cells' lowest transitions. The index is at 633 nm, from ε∞ in a finite field, with that spectrum's dispersion.", "check_against_measurements": {"summary": "Against measurements on dense films and bulk glasses of oxides and oxynitrides, this method's mean error, and its root-mean-square error in a change, were: density 1% low and 5% (45 cases); Young's modulus 18% low and 21% (29 cases); index 1% high and 3% (34 cases); dielectric constant κ 3% low and 37% (76 cases); Tauc gap 13% low and 23% (31 cases, and 1 with no value). Over amorphous materials of all sorts, they were 1% high and 2% for 50 bond lengths, and 1% high and 13% for 53 coordination numbers. No formation energy or thermal conductivity was compared.", "properties": {"density": {"bar": "met", "least_change_taken_as_resolved": "12%"}, "Young's modulus": {"bar": "missed, with an error in a change of 21% (23% among films), against a bar of 11% and 64% for predicting no change", "least_change_taken_as_resolved": "26%"}, "refractive index": {"bar": "missed, with an error in a change of 4.1% among films, against a bar of 3.5% and 19% for predicting no change", "least_change_taken_as_resolved": "7%"}, "dielectric constant κ": {"bar": "missed, with an error in a change of 37% (45% among films), against a bar of 15% and 90% for predicting no change", "least_change_taken_as_resolved": "57%"}, "Tauc gap": {"bar": "missed, with an error in a change of 23%, against a bar of 9% and 39% for predicting no change", "least_change_taken_as_resolved": "26%"}, "mean bond length": {"bar": "missed, with an error in a change of 2.7% among films, against a bar of 2% and 22% for predicting no change", "least_change_taken_as_resolved": "4%"}, "mean coordination number": {"bar": "missed, with an error in a change of 13% (15% among films), against a bar of 10% and 69% for predicting no change", "least_change_taken_as_resolved": "17%"}}}, "atoms_in_the_cell": {"Bi": 3, "Hf": 20, "O": 67, "Ta": 9}, "density_g_per_cm3": 9.024, "youngs_modulus_gpa": 152.149, "mean_coordination": 6.375, "mean_bond_length_angstrom": 2.101, "formation_energy_ev_per_atom": -3.359, "static_dielectric_constant": 18.948, "refractive_index": 2.146, "tauc_gap_ev": 4.558, "bulk_modulus_gpa": 121.931, "shear_modulus_gpa": 58.88, "electronic_dielectric_constant": 4.44, "hse06_gap_between_levels_at_gamma_ev": 4.768, "failures": [], "structure_from_the_learned_potential": {"cubic_cell_side_angstrom": 10.852, "positions_angstrom": {"Bi": [[4.613, 6.395, 3.38], [0.58, 9.459, 3.761], [4.144, 2.114, 8.391]], "Hf": [[10.453, 7.497, 9.11], [10.129, 4.735, 7.218], [1.676, 9.668, 10.849], [2.425, 5.283, 9.439], [10.101, 5.31, 3.711], [7.194, 4.696, 8.634], [0.688, 1.891, 5.147], [6.027, 1.294, 5.569], [4.769, 3.843, 0.335], [6.885, 4.231, 5.233], [1.999, 3.974, 2.566], [4.981, 7.511, 9.635], [0.922, 10.553, 7.725], [9.404, 0.051, 10.504], [1.076, 2.075, 10.175], [8.991, 1.536, 7.379], [7.543, 4.545, 1.83], [10.187, 2.058, 2.055], [9.691, 4.362, 10.373], [0.788, 6.779, 1.286]], "O": [[5.95, 8.827, 0.24], [5.108, 9.242, 5.082], [0.343, 0.379, 0.647], [7.67, 6.523, 1.367], [2.003, 3.375, 5.835], [0.63, 3.958, 9.305], [8.169, 0.145, 8.821], [10.225, 6.353, 10.83], [0.122, 3.43, 3.629], [3.049, 0.035, 1.114], [7.432, 10.723, 6.371], [5.184, 0.754, 9.854], [2.852, 9.432, 7.398], [2.016, 5.224, 0.785], [1.424, 7.614, 10.305], [7.702, 4.555, 10.608], [6.6, 8.086, 3.187], [4.699, 0.41, 6.799], [0.93, 6.166, 8.005], [9.94, 7.146, 2.622], [10.617, 1.158, 8.764], [5.743, 9.007, 8.405], [8.45, 2.748, 2.863], [2.567, 10.377, 3.676], [10.382, 5.76, 5.567], [8.753, 9.166, 3.726], [6.247, 2.692, 3.916], [4.253, 5.699, 10.447], [8.884, 3.296, 8.531], [8.918, 9.142, 0.667], [3.454, 4.595, 3.858], [3.341, 4.453, 7.847], [8.662, 8.348, 8.744], [1.997, 0.622, 6.15], [7.509, 2.459, 6.293], [8.429, 0.674, 1.459], [2.172, 2.114, 3.592], [3.333, 7.06, 8.447], [9.77, 2.287, 10.839], [1.081, 2.752, 1.225], [5.411, 5.588, 5.146], [5.507, 5.061, 1.968], [3.744, 2.794, 1.793], [6.427, 2.816, 1.158], [2.825, 6.221, 5.901], [7.986, 4.958, 6.71], [9.265, 5.75, 8.736], [2.274, 8.574, 5.25], [5.054, 3.2, 6.21], [4.367, 0.869, 4.403], [6.952, 0.235, 3.976], [1.142, 5.793, 3.076], [5.358, 0.448, 1.902], [10.363, 0.372, 6.352], [10.236, 2.916, 6.327], [9.687, 4.451, 1.603], [3.019, 3.193, 10.124], [0.433, 8.535, 7.349], [3.575, 9.092, 10.314], [5.658, 3.459, 9.278], [2.104, 0.481, 9.345], [7.536, 8.23, 6.208], [10.841, 9.583, 9.595], [10.756, 0.745, 3.544], [6.336, 6.412, 8.77], [1.245, 8.726, 1.796], [8.006, 5.159, 3.802]], "Ta": [[3.471, 1.069, 2.737], [7.019, 1.51, 2.465], [7.081, 9.22, 4.676], [4.838, 10.334, 0.241], [8.322, 8.072, 2.067], [2.149, 7.613, 7.008], [3.497, 10.184, 5.575], [7.423, 9.339, 7.822], [3.499, 4.425, 5.906]]}}, "structure_relaxed_by_dft": {"cubic_cell_side_angstrom": 10.827, "positions_angstrom": {"Bi": [[4.622, 6.434, 3.37], [0.531, 9.425, 3.781], [4.125, 2.071, 8.358]], "Hf": [[10.422, 7.485, 9.101], [10.102, 4.748, 7.193], [1.669, 9.647, 0.0], [2.412, 5.278, 9.419], [10.066, 5.304, 3.695], [7.174, 4.675, 8.615], [0.695, 1.899, 5.132], [6.028, 1.276, 5.545], [4.749, 3.827, 0.332], [6.866, 4.217, 5.222], [1.994, 3.98, 2.579], [4.976, 7.478, 9.645], [0.916, 10.522, 7.708], [9.391, 0.068, 10.453], [1.091, 2.08, 10.159], [8.996, 1.564, 7.374], [7.519, 4.515, 1.812], [10.178, 2.045, 2.046], [9.681, 4.357, 10.352], [0.781, 6.772, 1.294]], "O": [[5.933, 8.758, 0.316], [5.083, 9.209, 5.05], [0.348, 0.394, 0.632], [7.659, 6.489, 1.324], [2.023, 3.374, 5.807], [0.639, 3.958, 9.286], [8.148, 0.159, 8.767], [10.209, 6.333, 10.803], [0.111, 3.424, 3.629], [3.039, 0.039, 1.096], [7.391, 10.639, 6.31], [5.189, 0.757, 9.839], [2.844, 9.421, 7.389], [2.021, 5.22, 0.795], [1.417, 7.603, 10.281], [7.687, 4.515, 10.577], [6.57, 8.006, 3.189], [4.707, 0.407, 6.797], [0.926, 6.156, 7.989], [9.896, 7.129, 2.6], [10.599, 1.164, 8.749], [5.71, 9.014, 8.438], [8.435, 2.73, 2.83], [2.54, 10.363, 3.673], [10.358, 5.776, 5.551], [8.72, 9.127, 3.689], [6.253, 2.678, 3.897], [4.239, 5.689, 10.433], [8.879, 3.305, 8.516], [8.939, 9.107, 0.625], [3.465, 4.587, 3.848], [3.343, 4.459, 7.829], [8.639, 8.343, 8.745], [2.006, 0.648, 6.146], [7.52, 2.433, 6.262], [8.403, 0.655, 1.426], [2.149, 2.111, 3.579], [3.329, 7.054, 8.441], [9.754, 2.291, 10.815], [1.085, 2.755, 1.227], [5.395, 5.587, 5.157], [5.5, 5.062, 1.957], [3.729, 2.791, 1.796], [6.391, 2.801, 1.151], [2.831, 6.226, 5.876], [7.971, 4.938, 6.693], [9.232, 5.747, 8.72], [2.247, 8.574, 5.241], [5.085, 3.208, 6.195], [4.348, 0.891, 4.407], [6.918, 0.208, 3.946], [1.136, 5.795, 3.082], [5.326, 0.441, 1.902], [10.344, 0.368, 6.332], [10.235, 2.927, 6.32], [9.671, 4.451, 1.61], [3.007, 3.178, 10.102], [0.424, 8.515, 7.334], [3.567, 9.054, 10.307], [5.632, 3.453, 9.259], [2.113, 0.477, 9.321], [7.497, 8.163, 6.214], [0.002, 9.578, 9.55], [10.724, 0.736, 3.544], [6.32, 6.398, 8.745], [1.217, 8.728, 1.799], [7.986, 5.12, 3.786]], "Ta": [[3.456, 1.066, 2.73], [7.0, 1.492, 2.45], [7.062, 9.171, 4.682], [4.833, 10.296, 0.246], [8.272, 8.053, 2.018], [2.146, 7.592, 6.999], [3.475, 10.168, 5.556], [7.388, 9.306, 7.811], [3.524, 4.433, 5.886]]}}, "run_times": ["melt and quench on the learned potential PET-MAD-S 1.6 (with VASP's single points, to correct its pressure), 6 runs (99 atoms): 7,912 to 8,548 s each on 4 vCPUs (AMD EPYC).", "r²SCAN+rVV10 relaxation in VASP, 6 runs (99 atoms): 325 to 2,798 s each on 16 vCPUs (AMD EPYC, Intel Xeon).", "r²SCAN response to a field in VASP, 4 runs (99 atoms): 975 to 1,730 s each on 16 vCPUs (AMD EPYC, Intel Xeon).", "r²SCAN+rVV10 force constants in VASP, 4 runs (99 atoms): 461 to 665 s each on 16 vCPUs (AMD EPYC, Intel Xeon).", "r²SCAN+rVV10 elastic constants in VASP, 6 runs (99 atoms): 1,075 to 1,621 s each on 16 vCPUs (AMD EPYC, Intel Xeon).", "HSE06 levels in VASP, 4 runs (99 atoms): 165 to 356 s each on 16 vCPUs (AMD EPYC, Intel Xeon).", "r²SCAN optical spectrum in VASP, 4 runs (99 atoms): 544 to 1,034 s each on 16 vCPUs (AMD EPYC, Intel Xeon).", "r²SCAN response to a field in VASP (again, by damped steps, as the Born charges had missed their sum rule), 2 runs (99 atoms): 2,277 to 3,316 s each on 16 vCPUs (AMD EPYC, Intel Xeon)."]}